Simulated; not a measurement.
{"formula": "TlCuPaS4", "space_group": "P2_1/m", "property": "plasma frequency and Fermi velocity", "method": {"name": "r²SCAN", "program": "The DFT code and BoltzTraP2 26.3.1", "known_error": "In our tests on 28 metals, its plasma frequencies missed the measured ones by 13% in the median and were mostly too high, most of all in the magnets Fe and FeSn, at 1.7 and 2.6 times the measured."}, "notes": ["BoltzTraP2 interpolated the bands from 3634 irreducible k-points. The sums over the Fermi surface are at 300 K, without spin–orbit coupling. The plasma frequency is Drude's, unscreened. All electrons are taken to have one mean free path λ, which isn't calculated. Correlations that make electrons heavier are left out.", "In reality an actinide's 5f bands are much changed by spin–orbit coupling and by correlation, which are left out, so these figures are only a rough guide wherever those bands reach the Fermi level.", "The remaining notes are on the crystal's structure and ground state.", "Few compounds of Pa have been made, so a missing competing phase is likelier than usual."], "caution": "Some of these results are doubtful; see the notes after them.", "structure": {"cell": {"a": 6.667, "b": 5.572, "c": 8.984, "beta": 107.88}, "sites": [["Tl", "2e", 0.2408, 0.25, 0.4499], ["Cu", "2e", 0.7418, 0.25, 0.8228], ["Pa", "2e", 0.2339, 0.25, 0.9407], ["S", "2e", 0.9294, 0.25, 0.0821], ["S", "2e", 0.9513, 0.25, 0.6679], ["S", "4f", 0.4807, 0.5158, 0.8008]], "relaxed_in": "r²SCAN", "starting_structure": "a calculated one from the Alexandria database"}, "values": {"plasma_frequency_eV": 2.5, "rms_fermi_velocity_1e5_m_per_s": 7.02, "resistivity_times_mean_free_path_1e-16_ohm_m2": 55.1, "lowest_plasma_frequency_eV": 0.07, "highest_plasma_frequency_eV": 4.33, "resistivity_times_mean_free_path_along_best_axis_1e-16_ohm_m2": 18.4, "resistivity_times_mean_free_path_along_worst_axis_1e-16_ohm_m2": null}, "ground_state": {"method": "r²SCAN", "program": "dft", "energy_above_hull_meV_per_atom": 12, "magnetic_order": "none"}, "notes_on_the_results": {"notes": ["The plasma frequency is 4.33 eV along b, 0.15 at 10° from a and 0.07 at 10° from the normal to the ab plane, with a root mean square of 2.50. On their own k-mesh, these sums have 0.11 states per eV and atom at the Fermi level.", "The resistivity times λ is 18.4 × 10⁻¹⁶ Ω m² along b, 15000 at 11° from a and 71000 at 11° from the normal to the ab plane, with a harmonic mean of 55.1. A product of over 999 isn't given as a value, since it is only rough, and the k-mesh's noise can make it far too low.", "A plasma frequency under 0.2 eV may be mostly the k-mesh's noise.", "Its free electrons move almost only along one direction. Such a metal often opens a gap by a Peierls distortion, which needs a larger cell or less symmetry than the relaxation allows."]}, "run_times": {"this_property": ["r²SCAN single point with band energies, 12 runs (14 atoms, 144 k-points): from 8 s (bands at 74 k-points) to 62 s (bands at 1,211 k-points) on 16 vCPUs, summing to 5.6 min.", "BoltzTraP2, band interpolation and Boltzmann transport, 4 runs (14 atoms, 2 bands): from 2 s (74 irreducible k-points) to 13 s (1,388 irreducible k-points) on 4 vCPUs (Intel Xeon), summing to 21 s.", "BoltzTraP2, band interpolation and Boltzmann transport (14 atoms, 2 bands, 3,634 irreducible k-points): 30 s on 32 vCPUs (AMD EPYC).", "Together these used 1.8 vCPU-hours."]}}